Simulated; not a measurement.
{"formula": "K2Sc2NpSe6", "space_group": "C2/m", "property": "orbital make-up of the electronic states", "method": {"name": "r²SCAN+rVV10, with Löwdin's projections of the states", "program": "our DFT code", "known_error": "In our tests on 61 crystals, our DFT code and VASP agreed within 0.05 eV on a centre and 1 point on a share nine times in ten, but another choice of orbitals often changes a share by 10 to 60% of itself, and typically moves a centre by 0.1 eV, or by 0.3 for an early metal's d and 0.7 for a metal's p."}, "notes": ["Our DFT code projects the states on free atoms' orbitals, made orthogonal by Löwdin's method, and our own script averages over energy, so counts and shares are approximate.", "A shell's centre is the mean energy of the middle 80% of its filled states, over all its element's atoms, and its marks are the means around their 10% and 90% points. Its count includes its share of the bonds, so a formally empty shell has one too.", "Energies are from the valence-band top, and states are counted down to −12 eV, or −17 for K 3p, Sc 3d, Np 6d and Se 4p. A shell may have gaps between its marks, so its centre is a mean and needn't be a level. Weight in a distant band can pull a mark far out, and the centre too.", "In reality the 5f states of Np are much changed by spin–orbit coupling and by correlation, which are left out, so their figures are only a rough guide.", "The shares of the highest filled and the lowest empty state are means over any states that are degenerate with them. Those within 0.3 eV can differ, since a flatter band nearby can outweigh that state.", "The rest of the states lies in shells that aren't named, such as most elements' outer s, or in no orbital, as between the atoms. Most metals' empty p shells aren't projected on, so their neighbours' counts and shares take in part of that weight.", "The d shells of Sc and Np are wide enough to take in part of the neighbours' states, so their weight in the filled states can be too high.", "These states are calculated without spin–orbit coupling, which would split Se 4p.", "The remaining notes are on the crystal's structure and ground state.", "A partly filled 5f shell has several states in r²SCAN, and a calculation can end in one that is up to 0.1 eV per atom above the lowest, with another gap and another ranking of the magnetic orders.", "The ground state's moments on neptunium are the spins alone, without the orbital moments that spin–orbit coupling brings. The real moments on neptunium, and their order, may be quite different, or they may vanish.", "r²SCAN puts the filled 5f levels of neptunium too high and the empty ones too low, so the real gap may be much wider than r²SCAN's.", "With spin–orbit coupling a gap in r²SCAN+rVV10 is usually too narrow, so it needn't be nearer the real one than the gap without.", "r²SCAN+rVV10 can choose the wrong magnetic order, or give one to a crystal that really has none."], "caution": "The crystal's structure or ground state is in some doubt; see the notes after the results.", "structure": {"cell": {"a": 6.885, "b": 11.993, "c": 8.014, "beta": 106.52}, "sites": [["K", "4g", 0, 0.1649, 0], ["Sc", "4h", 0, 0.333, 0.5], ["Np", "2c", 0, 0, 0.5], ["Se", "4i", 0.279, 0, 0.3019], ["Se", "8j", 0.2367, 0.1711, 0.6978]], "relaxed_in": "r²SCAN+rVV10", "starting_structure": "a calculated one from the Alexandria database"}, "values": {"filled_shells": {"K 3p": {"electrons_per_atom": 6.0, "centre_eV": -13.27, "lower_mark_eV": -13.4, "upper_mark_eV": -13.0}, "Sc 3d": {"electrons_per_atom": 1.6, "centre_eV": null, "lower_mark_eV": null, "upper_mark_eV": -0.9}, "Np 6d": {"electrons_per_atom": 2.3, "centre_eV": null, "lower_mark_eV": null, "upper_mark_eV": -1.3}, "Np 5f": {"electrons_per_atom": 4.0, "centre_eV": -0.47, "lower_mark_eV": -1.6, "upper_mark_eV": -0.1}, "Se 4p": {"electrons_per_atom": 4.7, "centre_eV": -1.69, "lower_mark_eV": -2.9, "upper_mark_eV": -0.6}}, "shares_within_0.3_eV_of_the_valence_band_top_percent": {"Np 5f": 67, "Se 4p": 29, "Sc 3d": 2, "the rest": 1}, "shares_within_0.3_eV_of_the_conduction_band_bottom_percent": {"Np 5f": 74, "Se 4p": 12, "Sc 3d": 11, "the rest": 3}, "shares_of_the_highest_filled_state_percent": {"Np 5f": 67, "Se 4p": 29, "Sc 3d": 2, "Np 6d": 1, "the rest": 1}, "shares_of_the_lowest_empty_state_percent": {"Np 5f": 77, "Sc 3d": 14, "Se 4p": 6, "the rest": 3}}, "ground_state": {"method": "r²SCAN+rVV10", "program": "our DFT code", "energy_above_hull_meV_per_atom": 8, "magnetic_order": "antiferromagnetic"}, "notes_on_the_results": {"notes": ["Part of Sc 3d lies far down, among the s bands, which pull its lower mark down to −7.4 eV, and can pull its centre too, which comes out at −1.88 eV, so neither is given as a value.", "Part of Np 6d lies far down, among the s bands, which pull its lower mark down to −11.8 eV, and can pull its centre too, which comes out at −3.59 eV, so neither is given as a value.", "The highest energy at which K 3p holds most of the states is −13.16 eV, and the next band begins 0.60 eV above that.", "The remaining notes are on the crystal's structure and ground state.", "The ground state's band edges weren't searched for again with spin–orbit coupling, so its gap with that may be too wide."]}, "run_times": {"this_property": ["Our DFT code, r²SCAN+rVV10 single point with density of states (22 atoms, 48 k-points, 360-point k-mesh for the density of states, spin-polarised): 6.8 min on 16 vCPUs (Intel Xeon)."]}}